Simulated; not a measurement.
{"film": "amorphous In–Ga–Zn oxide (In:Ga:Zn = 3:2:1)", "defect": "one added H", "method": "Plane-wave PAW DFT in VASP 6.6.1, with the potentials In_d, Ga_d_GW, Zn, O and H, at 450 eV, in a periodic amorphous cell of about 72 metal atoms, made self-consistent at the one k-point (¼, ¼, ¼). Each run begins with a rough one in PBEsol, which in a charged cell gives a BRMIX warning, as it starts from neutral atoms. Every run is a single point at a structure that r²SCAN relaxed in our DFT code, in a cell that a learned potential had quenched. A defect's structure is a minimum from a search about one site. It needn't be the lowest there, nor its charge the stable one. The cell has one defect for about 100 O, and a uniform background cancels any charge. Its O are matched to the perfect film's by the least movement, which also names any vacant site, and a distance from the defect is from the nearest of that site and its H. r²SCAN and LAK are meta-GGAs, and HSE06 is a screened hybrid. A quadrupole coupling, as NMR sees it, is C_Q = eQV_zz/h, where V_zz is the largest principal value in size of the electric field gradient at the nucleus, with the atoms at rest and no spin. η is that tensor's asymmetry, from 0 to 1, and near 1 the sign of C_Q means little. Q is 2.85783 for ²H, −25.58 for ¹⁷O, 772 for ¹¹⁵In, 107 for ⁷¹Ga and 122 for ⁶⁷Zn, in mb (Pyykkö, Mol. Phys. 116, 1328, 2018), the last good to 8%. The cores are frozen, so their polarisation is left out. The atoms described are any H, any hydroxyl's O, the nearest metal to any H on metal and, where electrons are trapped, the nearby metal or pair of metals whose spheres gain most s electrons in r²SCAN. Beside an H, those must also match the metals that hold the electrons in our DFT code. If that leaves no O or no metal, the most changed one is added, which is that within 4 Å whose 1s level the defect moves most, up or down. In, Ga and Zn count as bonded to O within 2.65, 2.35 and 2.5 Å, and to H within 2.45, 2.2 and 2.25, and H to O within 1.3.", "film's_making": "The film is modelled by 8 cubic, periodic and stoichiometric cells of 174 atoms, with no surface and no hydrogen of their own. A learned potential cooled each from a melt, at 10 K/ps from 1,900 to 700 K, at no pressure. r²SCAN relaxed the cells to zero pressure, though a cube keeps a shear stress of about 1 GPa, and aged them: it put a vacancy (neutral, and +2) or a proton at each O, or a hydride beside each metal atom, relaxed, undid that and relaxed again, and kept any form that was over 0.04 eV lower with no O–O or metal–metal bond. A wider search can still find lower ones. A sputtered or ALD film isn't made so, and its structure may differ.", "known_errors": "Against PySCF's r²SCAN with all electrons in 11 small molecules, the gradients at In, Ga and Zn were on average 10 to 12% too small with the usual potentials, and 2 to 4% with semicore ones, which free the next s and p shells. With either they were about 4% too small at O, and 3% too large at H. In four cells of amorphous InGaZnO₄, semicore potentials raised In's by 10%, Ga's by 9% and Zn's by 4%. No value here is corrected for that. In five defects' cells with the usual potentials, a cutoff of 600 eV or four k-points moved an element's in r²SCAN by under 1% on average. No larger cell was tried, and no second code has repeated a film.", "lab_check": "Against seven measured couplings of Zn, Ga and O in crystalline oxides and hydroxides, r²SCAN's median miss was 20%, which misses our bar of 15%, LAK's 20% and HSE06's 18%. r²SCAN's were 20 to 26% too small at three Ga, 43% at the one Zn, and up to 17% too large at three O. With semicore potentials, which we tried afterwards, its median miss was 18%. We found none at In or H, or in a film.", "series": "Quadrupole couplings: added H atoms in amorphous In–Ga–Zn oxide (In:Ga:Zn = 3:2:1)", "cell": {"name": "cell 5, site 110", "atoms_with_no_defect": "In36 Ga24 Zn12 O102", "side_Å": 12.98, "film's_density_g/cm³": 6.15}, "charge": "+1", "hydrogen_is": "a hydroxyl", "atoms_within_4_Å_of_the_defect_or_described_below,_by_their_numbers_in_this_cell,_xyz_in_Å": "H 174: 0.00 0.00 0.00; O 145: 0.70 -0.18 0.65; O 78: -0.51 1.93 -0.43; Zn 63: 1.48 1.72 -0.11; O 100: -0.42 -1.88 -1.24; Ga 54: -0.45 -0.47 2.30; In 22: 1.18 -2.29 0.21; O 87: -2.07 -0.98 1.48; O 132: -0.55 1.40 2.53; Ga 59: -1.31 2.39 1.17; O 110: 2.37 0.35 -1.86; In 10: -1.52 1.42 -2.21; O 89: 0.75 -2.18 2.37; In 25: 1.15 -1.00 -2.93; In 24: -2.11 -2.56 0.01; O 81: -0.16 0.57 -3.52; O 95: 3.29 -1.49 0.61; O 75: 1.49 3.03 1.48; O 84: -3.27 1.32 -1.24; In 31: -3.76 0.37 0.48; O 137: 2.47 0.37 3.00; O 72: 2.25 -2.62 -1.84; O 165: -0.41 -3.85 0.82; O 86: 2.07 3.05 -1.44; O 114: -3.05 1.93 1.68", "nuclei": [{"nucleus": "²H of atom 174", "is": "a hydroxyl's H", "neighbours_(and_how_many_O_each_metal_has)": "nearest O at 0.974 and 2.04 Å; its O has Ga at 2.04 Å (5 O), Zn at 2.19 Å (5 O), In at 2.21 Å (7 O)", "C_Q_MHz": {"r²SCAN": 0.271, "LAK": 0.27, "HSE06": 0.273}, "η": {"r²SCAN": 0.06, "LAK": 0.06, "HSE06": 0.06}}, {"nucleus": "¹⁷O of atom 145", "is": "a hydroxyl's O", "neighbours_(and_how_many_O_each_metal_has)": "Ga at 2.04 Å (5 O), Zn at 2.19 Å (5 O), In at 2.21 Å (7 O); H at 0.974 Å", "from_the_defect_Å": 0.97, "in_the_perfect_film": "Ga at 1.89 Å (4 O), Zn at 1.93 Å (4 O), In at 2.09 Å (6 O)", "moved_from_there_Å": 0.29, "in_the_perfect_film_in_r²SCAN": {"C_Q_MHz": 5.42, "η": 0.48}, "C_Q_MHz": {"r²SCAN": -4.96, "LAK": -5.34, "HSE06": -4.95}, "η": {"r²SCAN": 0.44, "LAK": 0.42, "HSE06": 0.43}}, {"nucleus": "⁷¹Ga of atom 54", "is": "the most changed metal within 4 Å", "neighbours": "O at 1.88, 1.89, 1.90, 2.04 and 2.09 Å; nearest metal In at 3.13 Å", "from_the_defect_Å": 2.39, "in_the_perfect_film": "O at 1.88, 1.89, 1.89 and 1.90 Å; nearest metal In at 3.06 Å", "moved_from_there_Å": 0.26, "in_the_perfect_film_in_r²SCAN": {"C_Q_MHz": 12.5, "η": 0.78}, "C_Q_MHz": {"r²SCAN": 18.0, "LAK": 18.1, "HSE06": 18.5}, "η": {"r²SCAN": 0.61, "LAK": 0.62, "HSE06": 0.63}}], "other_atoms_within_4_Å": {"columns": "the atom (and its neighbours), its distance from the defect in Å, C_Q in MHz in the perfect film in r²SCAN, the same here in r²SCAN, LAK and HSE06, and η here in r²SCAN", "rows": ["O 78 (InGaZn) 2.04 -4.54 -4.25 -4.09 -4.40 0.87", "Zn 63 (5 O, was 4 O) 2.27 -26.3 -11.7 -11.9 -12.0 0.31", "O 100 (In3Zn) 2.29 3.55 2.92 2.68 3.16 0.72", "In 22 (7 O, was 6 O) 2.58 -156 -69 -69 -73 0.91", "O 87 (In2Ga) 2.73 4.59 -3.69 -3.50 -3.86 0.56", "O 132 (InGa2) 2.95 4.81 4.88 4.56 5.07 0.20", "Ga 59 (4 O) 2.96 -15.2 12.5 12.4 12.8 0.81", "O 110 (InGaZn2, was InGaZn) 3.03 3.57 -2.55 -2.39 -2.71 0.98", "In 10 (5 O) 3.04 -293 -263 -262 -277 0.70", "O 89 (In2Ga2, was In2Ga) 3.30 2.85 -1.97 -1.93 -1.99 0.16", "In 25 (6 O) 3.31 -210 224 223 236 0.68", "In 24 (6 O) 3.32 285 254 251 267 0.17", "O 81 (In3Ga) 3.57 -2.04 1.93 1.74 2.04 0.72", "O 95 (In2GaZn) 3.66 -2.56 -2.56 -2.44 -2.67 0.67", "O 75 (In2GaZn) 3.69 -3.03 -2.59 -2.49 -2.63 0.61", "O 84 (In3) 3.74 5.99 6.00 5.64 6.23 0.16", "In 31 (6 O) 3.80 299 358 356 373 0.73", "O 137 (In2Ga2) 3.90 -1.94 -1.99 -1.90 -2.04 0.86", "O 72 (In3GaZn) 3.91 3.08 -2.85 -2.72 -2.97 0.86", "O 165 (In3Ga) 3.96 2.58 2.63 2.47 2.73 0.30", "O 86 (InGaZn) 3.96 3.91 -3.88 -3.66 -4.07 0.97", "O 114 (In2Ga) 3.98 5.31 5.43 5.12 5.62 0.31"]}, "run_times": ["r²SCAN ground state, with core levels and field gradients, in VASP, 2 runs (174 to 175 atoms): 596 to 853 s each on 16 vCPUs (Intel Xeon).", "LAK ground state, with core levels and field gradients, in VASP (175 atoms): 1,117 s on 16 vCPUs (AMD EPYC).", "HSE06 ground state, with core levels and field gradients, in VASP (175 atoms): 3,510 s on 16 vCPUs (Intel Xeon)."]}